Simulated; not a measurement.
{"material": "amorphous In₆₂Al₃₈ oxide", "nominal_atomic_percent": {"Al": 15.2, "In": 24.8, "O": 60.0}, "how_its_cells_were_made": "The learned potential PET-MAD-S 1.6 cooled 6 melts of about 100 atoms (starting temperature 3400 to 3900 K) at 74 to 85 K/ps, with its pressure corrected to DFT's, to 45% of their starting temperature, and then to 300 K in a few ps. VASP, in r²SCAN+rVV10 without spin, then relaxed each glass's atoms and volume at 0 K. Springs kept the hot anions from pairing. So fast a quench leaves more disorder than a real glass has, and the composition may really crystallise or unmix.", "cell": "Number 4 of 6. One cell's values scatter about the glass's.", "atoms_in_the_cell": {"Al": 16, "In": 24, "O": 60}, "structure": {"method": "A learned potential's quench, last relaxed in r²SCAN+rVV10 by our DFT code.", "cubic_cell_side_angstrom": 10.774, "positions_angstrom": {"Al": [[8.44, 0.13, 3.17], [10.24, 6.4, 5.02], [4.06, 4.7, 5.08], [4.33, 7.68, 6.37], [7.01, 6.2, 10.25], [8.27, 8.11, 1.89], [9.01, 2.0, 10.66], [9.55, 9.01, 6.26], [5.38, 8.69, 9.38], [0.21, 8.82, 3.19], [1.57, 7.16, 9.86], [1.22, 7.41, 7.2], [9.58, 7.83, 9.17], [5.29, 1.48, 7.33], [3.21, 7.01, 3.37], [6.49, 9.83, 5.91]], "In": [[0.42, 10.2, 10.44], [0.33, 1.34, 7.7], [6.54, 2.29, 4.74], [9.48, 3.35, 4.17], [3.0, 10.12, 8.33], [9.65, 5.65, 1.72], [0.71, 1.01, 2.36], [7.51, 6.62, 7.2], [5.58, 0.52, 10.74], [2.77, 9.76, 4.98], [10.61, 4.56, 9.87], [3.22, 9.12, 1.22], [2.88, 2.49, 10.02], [4.18, 5.79, 0.55], [7.01, 5.77, 4.03], [1.63, 4.14, 2.62], [6.94, 3.32, 1.44], [8.16, 3.47, 7.8], [5.87, 9.29, 3.09], [2.6, 2.06, 5.43], [8.17, 10.6, 8.46], [4.97, 4.67, 8.15], [1.32, 4.48, 7.25], [3.9, 1.79, 2.42]], "O": [[1.58, 0.68, 9.3], [2.55, 0.64, 3.73], [3.15, 5.55, 2.42], [8.14, 4.54, 2.82], [9.75, 10.61, 6.94], [9.45, 9.48, 9.72], [9.13, 1.75, 8.85], [4.71, 10.59, 1.92], [4.59, 2.23, 0.42], [9.85, 4.67, 7.94], [2.59, 8.29, 6.5], [2.14, 0.25, 6.55], [2.68, 7.26, 0.37], [7.78, 8.72, 6.43], [7.75, 9.78, 1.95], [3.16, 3.53, 4.06], [4.72, 1.51, 5.66], [1.25, 9.79, 1.55], [5.47, 7.13, 10.11], [10.31, 8.22, 4.85], [4.16, 1.17, 8.61], [1.48, 8.75, 9.08], [7.91, 7.39, 9.02], [5.79, 4.43, 4.9], [2.13, 2.34, 1.38], [0.65, 4.91, 0.97], [10.25, 7.9, 7.48], [8.25, 2.92, 5.77], [4.41, 7.92, 2.47], [4.75, 8.83, 7.75], [1.94, 8.29, 3.59], [1.88, 6.25, 8.39], [0.77, 2.72, 6.24], [1.19, 3.23, 8.98], [10.62, 6.78, 10.09], [4.97, 9.05, 5.2], [10.15, 10.41, 3.39], [3.43, 4.15, 6.66], [7.2, 7.62, 3.26], [5.44, 6.41, 6.94], [3.69, 4.49, 9.75], [0.48, 2.65, 3.53], [3.82, 6.48, 4.93], [6.12, 2.96, 7.65], [8.55, 6.01, 5.5], [7.09, 10.59, 4.4], [6.14, 5.06, 0.68], [0.86, 6.12, 6.01], [8.14, 6.8, 0.73], [8.99, 3.75, 0.18], [5.72, 2.5, 2.9], [6.64, 9.89, 9.67], [10.57, 5.3, 3.68], [9.97, 7.79, 2.22], [10.24, 1.05, 0.64], [7.35, 1.64, 0.25], [8.34, 1.86, 3.15], [7.04, 5.08, 8.77], [6.6, 0.32, 7.12], [4.08, 9.67, 10.19]]}}, "density": {"method": "The volume that VASP's r²SCAN+rVV10 gave after the learned potential's quench.", "known_error": "It was 4% from the measured density (root mean square) in 45 oxide glasses and dense films.", "g_per_cm3": 5.51}, "thermal_conductivity": {"method": "Calculated by the harmonic theory of Allen and Feldman, in r²SCAN+rVV10 without spin, by our plane-wave PAW DFT code. That relaxed the cell's atoms again at its volume, to 0.003 eV/Å, and found its force constants by perturbation theory, at 500 eV and Γ. They were interpolated to 4×4×4 wavevectors, with the long-ranged forces of the Born charges. A mode's diffusivity sums its couplings to the others by the heat flux, and we gave that sum's delta function a Gaussian's standard deviation of 1.2 meV, which is four spacings of the lower half of the modes. The modes have Bose–Einstein statistics, and the structure is frozen at every temperature. Anharmonicity, the long free paths of sound waves, any electrons' heat and a film's interfaces are left out.", "known_error": "It usually reads low, and it failed its check on films. For about 55 bulk oxide glasses at room temperature, it gave a median 0.8 of the measured value, and 0.65 to 1.1 for eight in ten. About a quarter of those were measured as diffusivities, which we multiplied by our own heat capacities. For 19 oxide and nitride films the median was 0.8 too, but that range was 0.5 to 1.6, and it predicted the changes between one laboratory's films no better than assuming none. In–Zn and In–Ga–Zn oxides read 0.45 to 0.75, and no oxide of Hf or Zr could be checked. Other temperatures are nearly unchecked, and the cold values can be much lower still, as Si₃N₄'s was at 100 K.", "at_300_k_w_per_m_k": 0.772, "along_x_y_and_z_at_300_k_w_per_m_k": [0.789, 0.746, 0.781], "by_temperature_w_per_m_k": {"100 K": 0.408, "150 K": 0.55, "200 K": 0.651, "250 K": 0.722, "300 K": 0.772, "400 K": 0.835, "500 K": 0.869, "600 K": 0.89}}, "dielectric_response": {"method": "Perturbation theory in r²SCAN+rVV10 by our DFT code, on a shifted 2×2×2 mesh, with the ions' part from the harmonic modes at Γ. One soft mode can dominate that part in a cell.", "known_error": "These weren't themselves checked against measurements. In 356 oxide cells both constants were a median 2% above those of a method in VASP, whose static constant erred by about 25% against measured oxides. That one was 1.6 to 1.8 times too high for five of nine films with much La or Zr, and only 0.4 to 0.6 of the four highest measured constants, those of Nb₂O₅, SrTa₂O₆, LaLuO₃ and a bismuth borate.", "electronic_dielectric_constant": 3.73, "static_dielectric_constant": 14.5, "mean_born_charges_e": {"Al": 2.77, "In": 3.18, "O": -2.01}}, "run_times": ["r²SCAN+rVV10 relaxation, perturbation theory with a field and Allen–Feldman sums in our DFT code (100 atoms): 515 s on 16 vCPUs (AMD EPYC)."]}